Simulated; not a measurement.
{"material": "amorphous Si₆₈H₃₂ at 1.842 g/cm³", "nominal_atomic_percent": {"H": 32.0, "Si": 68.0}, "how_its_cells_were_made": "Learned potentials (NEPs) cooled 6 melts of about 131 atoms (starting temperature 2200 to 2400 K) at 4.8 to 21 K/ps, at the stated density. Of several coolings of each, the amorphous one of lowest energy was annealed by the learned potential PET-MAD. The amorphous ones were 6 from NEP89. VASP, in r²SCAN+rVV10 without spin, then relaxed each glass's atoms at 0 K. Springs hindered gas molecules from forming while it was hot. The density is an input. So fast a quench leaves far more dangling bonds than a real film has, and the composition may really crystallise or unmix.", "caution": "Some of these results are doubtful; see the notes after them.", "cell": "Number 2 of 6. One cell's values scatter about the glass's.", "atoms_in_the_cell": {"H": 42, "Si": 89}, "structure": {"method": "A learned potential's quench, last relaxed in r²SCAN+rVV10 by our DFT code.", "cubic_cell_side_angstrom": 13.184, "positions_angstrom": {"H": [[3.41, 11.97, 7.24], [3.66, 3.18, 6.69], [10.35, 6.11, 6.05], [4.24, 9.73, 6.71], [9.4, 10.74, 6.33], [6.39, 11.71, 9.08], [9.2, 9.52, 10.03], [5.51, 0.23, 9.79], [11.63, 10.11, 8.82], [4.13, 11.09, 2.84], [6.29, 7.82, 11.4], [1.94, 10.36, 7.23], [1.79, 1.48, 8.14], [8.78, 1.36, 8.58], [1.73, 7.7, 10.04], [6.71, 8.68, 5.91], [5.27, 11.7, 5.78], [12.75, 1.01, 7.29], [7.16, 12.55, 5.65], [12.86, 4.37, 5.7], [5.5, 7.45, 8.45], [11.47, 12.12, 9.28], [7.01, 9.41, 9.23], [10.77, 2.06, 5.88], [0.31, 11.95, 6.75], [6.51, 6.35, 6.2], [7.23, 5.03, 8.71], [7.54, 4.48, 5.49], [2.63, 12.76, 9.55], [9.75, 4.98, 8.07], [12.53, 3.03, 8.59], [9.46, 10.11, 0.54], [9.99, 7.68, 4.62], [12.6, 7.0, 6.05], [5.2, 1.45, 5.62], [12.87, 12.91, 4.65], [3.53, 6.7, 6.69], [8.95, 7.24, 7.68], [6.21, 10.01, 4.51], [11.66, 5.77, 4.39], [3.24, 10.26, 9.17], [3.96, 3.65, 8.7]], "Si": [[0.44, 9.31, 11.33], [1.24, 9.09, 7.5], [1.9, 9.59, 2.8], [9.37, 8.56, 11.16], [7.23, 6.73, 3.31], [2.28, 0.28, 10.82], [12.24, 10.98, 12.24], [2.47, 11.32, 4.36], [6.96, 6.71, 0.9], [2.89, 12.14, 12.67], [7.32, 8.35, 12.36], [5.69, 1.06, 11.01], [3.87, 4.93, 4.11], [11.67, 12.57, 10.68], [7.18, 4.98, 10.2], [12.79, 7.31, 12.28], [2.9, 6.56, 0.76], [6.14, 7.47, 5.28], [0.26, 4.14, 2.56], [3.97, 11.1, 6.17], [9.6, 13.04, 3.9], [11.85, 8.21, 0.97], [6.6, 0.37, 13.08], [6.29, 10.51, 9.94], [9.82, 11.91, 1.83], [12.15, 11.75, 1.29], [10.94, 6.86, 10.85], [10.42, 6.63, 1.7], [4.99, 10.38, 1.84], [0.72, 5.7, 8.4], [11.39, 5.11, 3.08], [8.9, 5.44, 0.35], [3.23, 0.23, 3.59], [2.44, 0.38, 1.37], [12.76, 9.19, 9.08], [2.29, 7.38, 8.65], [9.08, 3.21, 1.1], [3.63, 2.03, 11.39], [0.35, 11.73, 5.28], [4.98, 5.7, 0.12], [9.28, 7.79, 3.31], [2.75, 3.61, 5.59], [0.14, 0.54, 1.73], [12.78, 9.81, 2.44], [1.78, 1.62, 4.87], [1.91, 7.66, 4.14], [2.05, 5.68, 2.84], [9.32, 5.27, 11.23], [3.24, 8.9, 0.99], [6.91, 10.66, 12.19], [13.06, 2.01, 3.56], [6.77, 10.69, 3.32], [4.44, 7.45, 9.51], [8.48, 12.2, 13.02], [12.75, 3.07, 10.07], [5.56, 3.46, 3.32], [0.18, 8.21, 5.63], [8.96, 10.07, 3.07], [12.12, 9.98, 4.68], [10.1, 6.31, 7.49], [7.59, 4.48, 4.0], [2.64, 9.88, 12.1], [7.2, 2.79, 10.96], [0.77, 4.1, 6.68], [3.88, 6.99, 5.26], [11.94, 6.99, 8.77], [5.08, 3.55, 1.03], [7.2, 12.88, 4.19], [4.11, 9.66, 10.23], [10.8, 1.81, 4.4], [0.09, 1.0, 10.96], [9.02, 1.74, 10.01], [10.52, 9.57, 12.83], [5.02, 5.64, 10.92], [10.54, 2.14, 12.83], [1.25, 5.68, 12.41], [5.13, 11.81, 0.07], [9.98, 10.95, 4.97], [0.83, 1.75, 7.03], [9.65, 3.54, 3.33], [0.94, 3.68, 0.4], [1.33, 4.61, 10.33], [10.53, 3.32, 10.82], [12.8, 1.83, 13.08], [3.04, 2.5, 0.43], [5.34, 1.22, 4.15], [7.03, 2.61, 0.16], [9.77, 0.27, 11.61], [3.57, 3.94, 10.11]]}}, "density": {"method": "It's an input.", "g_per_cm3": 1.84}, "pressure": {"method": "The static pressure at that density, in r²SCAN+rVV10 by our DFT code.", "known_error": "It was within 1.5 GPa of VASP's in 19 films. It depends on the quench, and isn't a prediction of a deposited film's stress.", "gpa": 1.5}, "thermal_conductivity": {"method": "Calculated by the harmonic theory of Allen and Feldman, in r²SCAN+rVV10 without spin, by our plane-wave PAW DFT code. That relaxed the cell's atoms again at its volume, to 0.003 eV/Å, and found its force constants by perturbation theory, at 500 eV and the k-point (¼, ¼, ¼). They were interpolated to 4×4×4 wavevectors. The long-ranged forces of the Born charges are left out in this cell, and the levels there are smeared by 0.05 eV. A mode's diffusivity sums its couplings to the others by the heat flux, and we gave that sum's delta function a Gaussian's standard deviation of 1.1 meV, which is four spacings of the lower half of the modes. The modes have Bose–Einstein statistics, and the structure is frozen at every temperature. Anharmonicity, the long free paths of sound waves, any electrons' heat and a film's interfaces are left out.", "known_error": "It failed its check, and can read far too low. For 17 films of silicon nitride, silicon and carbon at room temperature, it gave a median 0.7 of the measured value, and 0.4 to 1.0 for eight in ten. It told them apart no better than one constant does. Hydrogenated silicon came out at a third of the measured value, and a bulk diamond-like carbon at under a tenth. Three carbon films read 0.8 to 1.5 at room temperature, and 0.4 to 0.9 at 100 K.", "cautions": ["Some of these results are doubtful; see the notes after them."], "at_300_k_w_per_m_k": 0.493, "along_x_y_and_z_at_300_k_w_per_m_k": [0.642, 0.59, 0.246], "by_temperature_w_per_m_k": {"100 K": 0.311, "150 K": 0.394, "200 K": 0.443, "250 K": 0.473, "300 K": 0.493, "400 K": 0.515, "500 K": 0.527, "600 K": 0.534}, "notes_on_the_results": {"cautions": ["In this cell, halving or doubling the Gaussian changes the value at 100 K by 11%.", "Its response to a field was very uneven, or off by over 10% by the program's estimate, so it was run again without the field."]}}, "notes_on_the_results": {"caution": ["Some or all of this glass's cells have partly unmixed, into domains about as wide as a cell. So the values can depend on the cell's size, and needn't be a uniform glass's."]}, "run_times": ["r²SCAN+rVV10 relaxation, perturbation theory with a field and Allen–Feldman sums in our DFT code (131 atoms): 2,021 s on 16 vCPUs (AMD EPYC).", "r²SCAN+rVV10 relaxation, perturbation theory and Allen–Feldman sums in our DFT code (131 atoms): 1,888 s on 16 vCPUs (AMD EPYC)."]}